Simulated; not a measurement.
{"formula": "BaFe(CO3)2", "space_group": "P-1", "property": "phonon spectrum", "method": {"name": "harmonic phonons by finite displacements in r²SCAN+U", "program": "Our DFT code for the forces and phonopy 4.13 for the dynamical matrices, with our own scripts for the force constants, their interpolation and the sums", "known_error": "In our tests of r²SCAN, 11 of 136 crystals with a measured structure had an imaginary mode, and in 7 crystals whose lowest mode was at 20i to 73i cm⁻¹, VASP's lay within 9 cm⁻¹ of it. Those tests had phonopy's usual interpolation, and not this one, which hasn't been tested against measurement. It's least sure for the softest sound waves, which it can make too stiff or too soft, above all in layers, chains or molecules."}, "notes": ["The force constants are from frozen waves at 8 distinct wavevectors, on a superlattice that is at least 10 Å across.", "The LO–TO splitting is from Born charges and ε∞ found by perturbation theory in our DFT code with PBEsol+U, on the crystal as relaxed in PBEsol+U, with a U of 3.5 eV on Fe, so the longitudinal modes and the highest frequency are less sure than the rest.", "The optical frequencies at Γ are without the shift of the longitudinal modes.", "The zone's boundary is listed only where a wave doubles the cell.", "A negative frequency is an imaginary one.", "Wavevectors q are in the reciprocal axes of the conventional cell.", "The remaining notes are on the crystal's structure and ground state.", "The crystal's structure is within 0.1 Å of space group R-3.", "In our tests on oxides, the gap in r²SCAN with a U missed measured ones by 0.5 eV on average, and was about as often too wide as too narrow.", "r²SCAN+U can choose the wrong magnetic order, or give one to a crystal that really has none.", "With a U, an order of the d orbitals can distort a crystal far more than it really does."], "caution": "Some of these results are doubtful; see the notes after them.", "values": {"has_imaginary_modes": true, "most_imaginary_frequency_cm-1": -66, "most_imaginary_at": "q = (1/2, 0, 0)", "highest_frequency_cm-1": 1565, "optical_frequencies_at_gamma_cm-1": [-39, 86, 95, 101, 109, 118, 164, 176, 179, 228, 251, 252, 266, 296, 304, 688, 690, 693, 695, 856, 862, 1108, 1110, 1395, 1402, 1434, 1436], "highest_longitudinal_frequency_at_gamma_cm-1": 1565, "frequencies_at_zone_boundary_cm-1": {"q = (1/2, 0, 0)": [-66, -20, 70, 80, 113, 127, 129, 138, 169, 170, 193, 214, 216, 237, 269, 294, 309, 317, 681, 695, 696, 701, 858, 860, 1100, 1103, 1401, 1425, 1471, 1537], "q = (1/2, 1/2, 1/2)": [-51, 6, 72, 82, 116, 120, 131, 143, 162, 184, 198, 204, 207, 236, 260, 294, 317, 324, 683, 691, 697, 706, 857, 861, 1099, 1102, 1425, 1433, 1455, 1516], "q = (0, 0, 1/2)": [-39, 14, 33, 72, 73, 87, 96, 97, 115, 159, 194, 198, 202, 223, 276, 300, 309, 340, 687, 691, 692, 696, 863, 866, 1108, 1110, 1374, 1412, 1425, 1460], "q = (0, 1/2, 0)": [-39, -21, 69, 81, 109, 121, 128, 142, 174, 184, 197, 205, 212, 238, 261, 288, 312, 319, 685, 693, 694, 703, 856, 860, 1100, 1103, 1392, 1413, 1483, 1543], "q = (1/2, 0, 1/2)": [-35, -26, 63, 79, 92, 109, 113, 142, 176, 177, 201, 209, 224, 245, 262, 292, 320, 320, 682, 693, 694, 703, 858, 860, 1100, 1103, 1389, 1419, 1465, 1546], "q = (1/2, 1/2, 0)": [-34, 27, 65, 80, 91, 108, 118, 141, 178, 180, 192, 194, 212, 256, 274, 292, 312, 327, 684, 690, 697, 705, 858, 860, 1098, 1102, 1411, 1417, 1466, 1523], "q = (0, 1/2, 1/2)": [-27, 53, 62, 78, 86, 109, 138, 138, 174, 176, 198, 212, 216, 250, 256, 291, 314, 324, 687, 690, 697, 700, 856, 860, 1100, 1103, 1379, 1426, 1454, 1554]}, "dispersion_cm-1": {"(ζ, 0, 0)": {"ζ = 0": [-35, 0, 0, 0, 86, 98, 109, 114, 118, 169, 178, 186, 228, 251, 261, 295, 304, 329, 688, 691, 693, 695, 856, 862, 1108, 1110, 1395, 1417, 1434, 1544], "ζ = 1/4*": [-38, 20, 51, 59, 93, 113, 124, 135, 158, 161, 185, 187, 231, 244, 278, 289, 299, 320, 685, 692, 696, 697, 857, 861, 1103, 1108, 1399, 1421, 1451, 1541], "ζ = 1/2": [-66, -20, 70, 80, 113, 127, 129, 138, 169, 170, 193, 214, 216, 237, 269, 294, 309, 317, 681, 695, 696, 701, 858, 860, 1100, 1103, 1401, 1425, 1471, 1537]}, "(0, ζ, 0)": {"ζ = 0": [-38, 0, 0, 0, 86, 95, 109, 114, 118, 172, 179, 192, 228, 251, 265, 272, 304, 339, 688, 691, 693, 696, 856, 862, 1108, 1110, 1395, 1403, 1434, 1557], "ζ = 1/4*": [-28, 39, 44, 59, 90, 112, 128, 137, 153, 160, 183, 196, 235, 245, 263, 275, 308, 326, 686, 693, 694, 698, 856, 861, 1102, 1108, 1395, 1408, 1456, 1552], "ζ = 1/2": [-39, -21, 69, 81, 109, 121, 128, 142, 174, 184, 197, 205, 212, 238, 261, 288, 312, 319, 685, 693, 694, 703, 856, 860, 1100, 1103, 1392, 1413, 1483, 1543]}, "(0, 0, ζ)": {"ζ = 0": [0, 0, 0, 59, 86, 95, 101, 109, 118, 165, 176, 190, 228, 251, 254, 290, 304, 338, 688, 690, 693, 695, 862, 865, 1108, 1110, 1395, 1402, 1434, 1436], "ζ = 1/4*": [15, 26, 31, 63, 77, 82, 101, 104, 109, 173, 182, 187, 214, 238, 267, 298, 305, 339, 687, 691, 692, 696, 863, 865, 1108, 1110, 1381, 1416, 1420, 1453], "ζ = 1/2": [-39, 14, 33, 72, 73, 87, 96, 97, 115, 159, 194, 198, 202, 223, 276, 300, 309, 340, 687, 691, 692, 696, 863, 866, 1108, 1110, 1374, 1412, 1425, 1460]}}, "density_of_states": {"bin_width_cm-1": 100, "percent_of_modes": [14, 22, 15, 7, 0, 0, 12, 1, 7, 0, 1, 6, 0, 2, 9, 3], "percent_imaginary": 2.7}, "mean_frequency_cm-1": null, "zero_point_energy_meV_per_atom": null, "vibrational_entropy_J_per_K_mol_atoms": null, "isochoric_heat_capacity_J_per_K_mol_atoms": null}, "structure": {"cell": {"a": 5.059, "b": 5.082, "c": 6.343, "alpha": 67.06, "beta": 66.76, "gamma": 60.27}, "sites": [["Ba", "1a", 0, 0, 0], ["Fe", "1h", 0.5, 0.5, 0.5], ["C", "2i", 0.2423, 0.244, 0.2795], ["O", "2i", 0.0418, 0.5645, 0.7279], ["O", "2i", 0.3447, 0.961, 0.2707], ["O", "2i", 0.4347, 0.3444, 0.2753]], "relaxed_in": "r²SCAN+U (U = 2.5 eV on Fe)", "starting_structure": "a calculated one from the Open Quantum Materials Database"}, "ground_state": {"method": "r²SCAN+U", "program": "our DFT code", "energy_above_hull_meV_per_atom": 20, "magnetic_order": "antiferromagnetic"}, "notes_on_the_results": {"notes": ["For the interpolation, each force constant, apart from the dipoles' part, which is summed by Ewald's method, is shared among its pair's periodic images, with weights that fall as the seventh power of their distance, and the shares are then adjusted to meet Born and Huang's conditions of rotational invariance and zero stress. That leaves the modes at the superlattice's own wavevectors as they were calculated.", "There are imaginary modes at 8 of the 8 wavevectors that were calculated. The lowest calculated mode is 66i cm⁻¹ at q = (1/2, 0, 0). It has 76% of its kinetic energy on O and 21% on Ba. O moves furthest. So the crystal would distort at 0 K, unless zero-point motion prevents it. Heat can make such a structure stable, which harmonic phonons can't show.", "The sums over the modes don't count as values, since they need every mode to be real. With every imaginary mode, which is 2.7% of all, taken as a real one of the same size, the sums over the zone give a mean frequency of 518 cm⁻¹, a zero-point energy of 96.3 meV per atom, and at 298 K an entropy of 22.5 and a heat capacity of 16.2 J/(K·mol of atoms). The lowest gap in the spectrum runs from 360 to 681 cm⁻¹.", "The forces are those of its calculated antiferromagnetic order at 0 K.", "Its d or f orbitals are ordered, and how its modes split depends on which of their states the search found.", "The dispersion's lines are in the reciprocal axes of the conventional cell, and run from Γ up to the wave that doubles the primitive cell. A point with * is interpolated, which is least sure for the lowest branches, and can make a real mode imaginary, or an imaginary one real. At ζ = 0 the longitudinal modes have their shift for that direction.", "The remaining notes are on the crystal's structure and ground state.", "The crystal's relaxation began in space group R-3m with 10 atoms in the primitive cell, and didn't keep that symmetry."]}, "run_times": {"this_property": ["Our DFT code, r²SCAN+U single point, 151 runs (spin-polarised): from 19 s (20 atoms, 96 k-points) to 1.7 min (40 atoms, 48 k-points) on 16 vCPUs, summing to 2.0 h.", "Our DFT code, PBEsol+U single point, 4 runs (20 atoms, spin-polarised): from 9 s (24 k-points, light settings) to 21 s (48 k-points) on 4 vCPUs (AMD EPYC), summing to 60 s.", "Our DFT code, PBEsol+U single point (20 atoms, 160 k-points, spin-polarised): 25 s on 16 vCPUs (AMD EPYC).", "Our DFT code, PBEsol+U search for the lowest filling of the orbitals, 2 runs (20 atoms, 18 k-points, spin-polarised, light settings): 14 to 26 s each on 4 vCPUs (AMD EPYC).", "Our DFT code, PBEsol+U relaxation (20 atoms, 48 k-points, spin-polarised, 9 steps): 32 s on 16 vCPUs (AMD EPYC).", "Our DFT code, PBEsol+U single point with band energies, 2 runs (20 atoms, 160 k-points, spin-polarised): 26 s (bands at 145 k-points) and 26 s (bands at 59 k-points) on 16 vCPUs (AMD EPYC).", "Our DFT code, PBEsol+U DFPT permittivity and Born charges with their ground state (20 atoms, 48 k-points, further k-points of its own for the field's response, spin-polarised): 64 s on 16 vCPUs (AMD EPYC).", "phonopy, phonon spectrum and thermal properties from given force constants (10 atoms): 5 s on 4 vCPUs (AMD EPYC).", "phonopy, phonon spectrum and thermal properties from given force constants (10 atoms): 48 s on 1 vCPU (Intel Xeon).", "phonopy, phonon density of states from given force constants (10 atoms): 19 s on 1 vCPU (Intel Xeon).", "phonopy, phonon dispersion from given force constants (10 atoms): 1 s on 1 vCPU (Intel Xeon).", "Together these used 34 vCPU-hours."]}}